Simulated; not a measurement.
{"formula": "Zr2FeNiIr2Al2", "space_group": "P-4m2", "property": "Bader charges", "method": {"name": "r²SCAN, with Bader's analysis of the density", "program": "our DFT code", "known_error": "In our tests on over 100 crystals, our DFT code's and VASP's mean charges of an element differed by 0.01 e in the median, and by about 0.3 e at most, in perchlorates, where our DFT code's match a calculation with all the electrons."}, "notes": ["Sites are numbered by element in the order of the structure's list, and are given only where an element's atoms differ by 0.05 e or more.", "A Bader charge is not an oxidation state: in a salt it's usually smaller, and in an alloy it also counts how the atoms share the space.", "Our own script averages the atoms' charges, and gives any maximum of the density on a bond between two like atoms of a non-metal or metalloid to those atoms.", "Electrons between the atoms, as in an electride, count as an atom's unless the density has a maximum there.", "The values leave out spin–orbit coupling.", "The remaining notes are on the crystal's structure and ground state.", "r²SCAN puts the magnetic metals Cr, Fe and Co too low in energy beside many of their compounds, so one that has been made can seem unstable, most of all where that element is among its competing phases.", "r²SCAN can give a metal moments that are too large, or that the real one lacks, and can choose the wrong order."], "structure": {"cell": {"a": 4.424, "c": 6.171}, "sites": [["Zr", "2g", 0, 0.5, 0.25], ["Fe", "1a", 0, 0, 0], ["Ni", "1c", 0.5, 0.5, 0.5], ["Ir", "1b", 0.5, 0.5, 0], ["Ir", "1d", 0, 0, 0.5], ["Al", "2g", 0, 0.5, 0.7536]], "relaxed_in": "r²SCAN", "starting_structure": "a calculated one from the Open Quantum Materials Database"}, "values": {"mean_charges_e": {"Zr": 1.63, "Fe": -0.52, "Ni": -0.68, "Ir": -2.69, "Al": 1.66}, "charges_of_unlike_sites_e": {"Ir1": -2.75, "Ir2": -2.63}, "mean_basin_volumes_Å3": {"Zr": 12.1, "Fe": 14.8, "Ni": 14.9, "Ir": 26.1, "Al": 7.3}}, "ground_state": {"method": "r²SCAN", "program": "our DFT code", "energy_above_hull_meV_per_atom": 67, "magnetic_order": "antiferromagnetic"}, "run_times": {"this_property": ["Our DFT code, r²SCAN single point with Bader charges (16 atoms, 392 k-points, spin-polarised): 54 s on 16 vCPUs (AMD EPYC)."]}}